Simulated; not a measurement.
{"formula": "Ba2NdMoO6", "space_group": "C2/m", "property": "magnetic ground state among collinear orders", "method": {"name": "r²SCAN+U (U = 2.7 eV on Mo)", "program": "our DFT code", "known_error": "On oxides and halides with a U in our tests, it told rightly whether a magnet has a net moment or is an antiferromagnet in 158 of 184, missed measured ordered moments by 0.3 μB on average, and gave an order to 10 of 11 that really have none. Its competing phases and elements may have used any of our builds. Put on one zero, their energies agreed within 0.13 meV per atom in nine of ten, but about one magnetic run in fifty ended in another state."}, "notes": ["The moments are spins alone, and a site's is that within a sphere whose radius is about 0.4 of its atom's shortest bond. That holds only a third to three quarters of a 4d or 5d ion's spin.", "A measured crystal that otherwise matches it is reported with a distortion to a lower symmetry, which the calculated one lacks.", "Nd is calculated as trivalent, with its 4f electrons held in the core, so their moment and levels are left out. Its PAW file is pslibrary's, regenerated with an added f projector that was set by agreement with VASP.", "The gap in r²SCAN+U may be too narrow, but a U on Mo or W can also open a gap in a crystal that is really a metal.", "A U can give moments to a compound with one d electron that really has none, as it does the metal SrVO₃, and VO₂, whose ions really pair.", "With a U, an order of the d orbitals can distort a crystal far more than it really does."], "caution": "Some of these results are doubtful; see the notes after them.", "structure": {"cell": {"a": 8.408, "b": 8.701, "c": 5.994, "beta": 134.44}, "sites": [["Ba", "4g", 0, 0.2523, 0], ["Nd", "2c", 0, 0, 0.5], ["Mo", "2d", 0, 0.5, 0.5], ["O", "4h", 0, 0.2675, 0.5], ["O", "4i", 0.2328, 0, 0.4121], ["O", "4i", 0.3131, 0, 0.037]], "relaxed_in": "r²SCAN+U (U = 2.7 eV on Mo)", "starting_structure": "a calculated one from the Materials Project"}, "values": {"magnetic_order_without_4f_moments": "antiferromagnetic", "kind_of_order_is_decided_in_this_method": true, "net_moment_without_4f_moments_μB_per_formula_unit": 0.0, "site_moments_without_4f_moments_μB": {"Mo": [0.52, -0.52]}, "list_of_orders": [{"order": "the ground state's order (spins opposed in all of the Mo–Mo pairs at 5.99 Å, all at 6.01 Å and none at 6.05 Å)", "energy_meV_per_magnetic_atom": -11.5}, {"order": "spins opposed in none of the Mo–Mo pairs at 5.99 Å, none at 6.01 Å and all at 6.05 Å", "energy_meV_per_magnetic_atom": -10.1}, {"order": "spins opposed in all of the Mo–Mo pairs at 5.99 Å, none at 6.01 Å and half at 6.05 Å", "energy_meV_per_magnetic_atom": -6.0}, {"order": "spins opposed in none of the Mo–Mo pairs at 5.99 Å, all at 6.01 Å and half at 6.05 Å", "energy_meV_per_magnetic_atom": -5.6}, {"order": "parallel spins", "energy_meV_per_magnetic_atom": 0}]}, "measured": ["The measured magnetic order is antiferromagnetic, with both Nd and Mo moments ordered, at low temperature (quoted by Collins and Cussen, Journal of Solid State Chemistry, 2013). The calculation holds the 4f electrons of Nd in the core, and so leaves out their moments.", "A real order can be non-collinear, or repeat over a longer distance than any of the few arrangements that are calculated."], "ground_state": {"method": "r²SCAN+U", "program": "our DFT code", "energy_above_hull_meV_per_atom": 5}, "notes_on_the_results": {"notes": ["By their coarse meshes of k-points, the list's energies can be several meV off.", "The crystal's relaxation began in space group I4/m with 10 atoms in the primitive cell, and didn't keep that symmetry.", "Spins are opposed in all of the Mo–Mo pairs at 6.00 Å and in none at 6.05 Å. The spins form alternating (001) layers, 4.3 Å apart.", "This is the lowest state found from seven collinear starts. The list's distances and energies, per Mo, are from rougher runs with fewer k-points, on the structure relaxed from parallel spins. With the two compared states relaxed and with the full k-points, this state lies 11.8 meV per Mo below parallel spins. The list leaves out further states, from +1.0 up.", "The electrons with a U may settle in several states, and this is the lowest that a search found in this cell. The orbitals with a U have less symmetry than the starting structure, and the atoms were free to follow. A run that starts from free atoms' orbitals, with high parallel spins, ends instead in a metal. That lies 18 meV per atom above the lowest state that a search of the orbitals finds, with both on a starting guess that a learned potential had relaxed and DFT hadn't."]}}